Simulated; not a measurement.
{"material": "amorphous SiO₂/largely crystalline HfO₂ with an oxide layer of 50% Nb and 50% Ta", "family": "dipole layers between amorphous silica and largely crystalline hafnia", "design": {"dopant": "Nb", "codopant": "Ta", "share": 50}, "added_cations_1e14_per_cm2": {"Nb": 3.63, "Ta": 3.63}, "method": "Learned potentials made this structure. NEP89 quenched the two films, and PET-MAD relaxed them, and then, with every mass set to 25 u, melted the middle of the stack at 5000 K, held it at 3200 K for 4.5 ps, cooled it to 1400 K in 9 ps and then to 100 K, and relaxed it. r²SCAN at 500 eV (PAW, Γ point, dipole correction) then relaxed it for up to 12 steps, towards 0.12 eV/Å. Atoms tagged 0 stayed where the potentials put them, and those tagged 2 moved as one body. The undoped stacks' and crystalline oxides' values were calculated beforehand in the DFT code, with the same PAW files. A threshold shift is the vacuum step of a blank, which is the same stack with a layer of HfO₂, less this stack's.", "check_against_measurements": "This method missed its check: for six elements, differences between mean shifts were 0.32 V off, where 0.25 was allowed and predicting no change gives 0.44. That supports a large change's direction, and not its size. The other quantities are unchecked. No measured shift was compared for Nb.", "limits": "There is no silicon channel, gate metal or fixed charge, and the layer was put at the interface by hand. The potentials have no explicit long-range electrostatics. PET-MAD's energies favour large dipoles more than r²SCAN's do, so it probably exaggerates differences between layers. The slab's free faces can set its gap. The melt's height is fixed by an assumed volume for each oxide, which the added thickness mostly repeats.", "note": "This is one small glass. Its step scatters from glass to glass by 0.6 to 1.2 V, depending on the layer, so only the mean of many is a prediction. A state's shares are as the DFT code divides it among the atoms, and another division would give other shares.", "zero_of_the_shifts": "The blank only adds HfO₂ to HfO₂, which should shift nothing, yet its vacuum step lies 0.26 ± 0.05 V from that of the stack with no layer, for an unknown cause. So the zero of these shifts is unsure by about that much, and those from the blank were mostly more negative than the measured ones. This layer's mean shift is negative from the blank and positive from the stack with no layer, so the calculation doesn't show which way it moves a threshold.", "threshold_shift_of_all_cells_V": {"mean": -0.201, "standard_error": 0.067, "cells": 128, "mean_from_the_stack_with_no_layer": 0.063}, "r2SCAN": {"vacuum_step_hafnia_less_silica_eV": -1.145, "slab_gap_eV": 3.299, "highest_filled_state_shares": {"O": 0.95, "Si": 0.0, "Hf": 0.03, "Nb": 0.01, "Ta": 0.01}, "lowest_empty_state_shares": {"O": 0.33, "Si": 0.03, "Hf": 0.0, "Nb": 0.63, "Ta": 0.0}, "threshold_shift_V": -0.277, "largest_force_left_eV_per_angstrom": 0.079, "dopants": {"Nb": {"effective_coordination_number": 4.47, "oxygen_bond_angstrom": 1.911, "share_of_its_oxygens_on_Si": 0.45, "share_of_its_oxygens_on_Hf": 0.45}, "Ta": {"effective_coordination_number": 5.46, "oxygen_bond_angstrom": 1.98, "share_of_its_oxygens_on_Si": 0.09, "share_of_its_oxygens_on_Hf": 0.78}}, "Si_O_Si_bridges": 40, "oxygens_on_one_Si": 16, "O_O_bonds": 0}, "structure_from_the_learned_potentials": {"cell_angstrom": [10.5, 10.5, 30.0], "elements": "O O Si O O O O O O Si Si O Si Si Si O O O Si O O O Si O O O Si Si O O Si O O O Si O Si O O Si O O O O O Si O Si O Si Si O O Si Si Si O O O O O Si O O O O Si Si O O O O Hf Hf O Hf O O Hf O Hf O O Hf Hf O Hf O Hf O O O O O O Hf O O O O O Hf O Hf O O Hf Hf O O Hf O O O O O O O O O Hf O O O O Hf O O Hf Hf Hf O O Hf O Hf Hf O O O O O Hf O O O O O Nb Ta O O O Nb O Ta O O O O O Nb O O Ta O O O Ta Nb O O", "tags": "1000010001111101010001000001111010010001110111011001110010010001001010101112121211112221212222111111221111212121222121221211221211112222222211221111111111111111111111111111", "positions_angstrom": [[5.296, 4.41, 10.288], [2.27, 1.735, 8.519], [4.449, 5.534, 6.321], [8.019, 7.15, 5.329], [8.524, 3.012, 6.553], [0.698, 4.312, 10.534], [5.318, 6.712, 5.581], [0.569, 9.319, 8.769], [6.514, 10.289, 7.819], [3.083, 0.824, 9.593], [2.928, 10.437, 12.278], [5.943, 8.78, 10.005], [9.434, 6.956, 15.036], [2.302, 10.428, 15.18], [6.81, 8.898, 8.637], [8.419, 5.904, 18.976], [5.598, 1.404, 5.956], [8.346, 9.02, 9.244], [6.651, 0.181, 6.221], [6.735, 7.722, 7.527], [9.37, 0.597, 7.972], [8.929, 0.44, 18.883], [8.494, 4.187, 7.666], [1.124, 5.967, 8.444], [9.398, 8.479, 7.02], [2.342, 7.92, 7.298], [1.857, 1.486, 6.931], [9.789, 3.48, 10.31], [4.56, 10.446, 12.089], [3.483, 4.407, 12.259], [8.309, 1.43, 12.034], [7.057, 4.287, 8.366], [5.157, 2.451, 12.141], [2.818, 5.676, 6.227], [5.484, 4.293, 8.711], [2.809, 6.748, 13.482], [4.62, 2.615, 6.454], [8.17, 0.663, 5.784], [8.886, 5.684, 7.25], [6.027, 8.154, 11.537], [0.758, 10.296, 15.523], [7.192, 6.97, 11.318], [1.88, 10.378, 6.699], [2.326, 0.809, 11.033], [4.412, 6.271, 15.381], [1.024, 5.866, 10.074], [4.791, 5.529, 7.917], [3.019, 7.402, 12.021], [2.434, 8.909, 12.078], [1.972, 9.331, 7.933], [1.638, 6.504, 6.978], [9.503, 2.031, 10.995], [5.886, 9.414, 15.757], [4.988, 4.038, 11.81], [9.27, 1.555, 6.649], [6.573, 7.714, 5.907], [10.186, 6.709, 10.62], [0.367, 1.914, 6.372], [4.869, 4.063, 5.722], [7.004, 0.987, 11.089], [4.868, 2.918, 8.055], [9.285, 6.987, 6.367], [3.149, 9.836, 8.925], [5.912, 4.634, 13.006], [9.59, 3.572, 8.694], [6.321, 9.27, 5.434], [5.408, 1.084, 11.287], [9.541, 9.507, 8.276], [4.62, 1.246, 9.882], [3.066, 2.214, 6.134], [2.267, 6.563, 10.822], [0.346, 6.641, 5.976], [5.093, 4.276, 20.624], [8.372, 4.412, 20.542], [10.252, 8.562, 20.516], [3.078, 0.804, 23.134], [1.096, 6.308, 19.113], [8.328, 9.896, 22.655], [4.814, 9.802, 20.451], [6.577, 7.491, 24.668], [7.909, 4.604, 17.242], [9.002, 5.938, 16.198], [9.998, 5.862, 21.009], [4.303, 9.516, 16.981], [10.078, 6.052, 23.145], [3.074, 4.678, 24.619], [8.331, 3.387, 24.242], [4.61, 7.39, 11.709], [4.829, 8.639, 24.239], [3.604, 3.19, 17.458], [1.329, 7.168, 22.853], [4.826, 1.923, 22.848], [4.828, 7.17, 22.85], [3.076, 9.928, 24.602], [10.365, 8.518, 17.764], [8.183, 9.874, 20.5], [8.135, 8.369, 19.046], [1.379, 0.644, 19.006], [10.108, 0.635, 21.004], [2.987, 5.598, 20.912], [10.076, 7.49, 24.668], [3.078, 6.051, 23.145], [3.114, 0.473, 21.087], [3.147, 6.94, 19.058], [6.387, 6.132, 17.222], [10.065, 3.289, 20.836], [6.577, 6.054, 23.142], [1.149, 4.706, 20.536], [10.082, 2.238, 24.662], [6.748, 3.299, 20.7], [8.328, 8.642, 24.24], [8.468, 8.254, 14.854], [8.333, 4.646, 22.662], [1.332, 1.922, 22.843], [1.323, 9.894, 22.655], [6.645, 5.849, 20.96], [6.58, 9.934, 24.611], [6.542, 0.486, 20.923], [4.833, 9.895, 22.656], [10.083, 4.68, 24.619], [1.423, 9.91, 20.59], [3.078, 2.234, 24.668], [6.407, 8.521, 20.756], [4.962, 8.305, 18.691], [4.824, 4.644, 22.663], [4.827, 3.387, 24.243], [4.823, 5.667, 19.125], [6.578, 4.681, 24.613], [2.399, 7.084, 15.721], [6.55, 7.09, 19.28], [9.907, 10.453, 16.943], [2.918, 8.535, 20.346], [8.326, 7.171, 22.851], [10.08, 0.803, 23.135], [6.578, 2.24, 24.664], [1.328, 8.638, 24.24], [6.578, 0.805, 23.136], [3.08, 7.488, 24.671], [10.077, 9.932, 24.61], [8.329, 1.922, 22.848], [8.328, 0.167, 15.872], [1.439, 3.142, 19.238], [1.331, 3.386, 24.241], [1.328, 4.642, 22.66], [9.248, 6.211, 13.503], [8.56, 0.234, 13.06], [3.066, 5.763, 17.362], [3.124, 0.617, 16.427], [8.776, 6.159, 11.726], [10.171, 1.984, 19.24], [2.743, 8.21, 17.454], [2.173, 4.836, 15.021], [8.84, 3.408, 18.703], [3.075, 1.965, 18.634], [7.687, 3.522, 15.553], [6.573, 2.99, 14.21], [10.391, 1.837, 17.364], [7.904, 2.769, 12.875], [2.507, 0.581, 13.693], [0.507, 7.269, 15.222], [4.347, 0.343, 18.668], [3.677, 4.969, 14.12], [6.122, 3.761, 17.796], [3.108, 8.978, 15.153], [9.903, 7.371, 19.112], [4.908, 3.816, 15.25], [6.536, 8.926, 12.841], [3.916, 2.781, 20.057], [4.826, 4.915, 17.006], [7.315, 9.824, 14.521], [6.303, 1.188, 14.374], [8.646, 4.475, 10.999]]}, "structure_after_r2SCAN": {"cell_angstrom": [10.5, 10.5, 30.0], "elements": "O O Si O O O O O O Si Si O Si Si Si O O O Si O O O Si O O O Si Si O O Si O O O Si O Si O O Si O O O O O Si O Si O Si Si O O Si Si Si O O O O O Si O O O O Si Si O O O O Hf Hf O Hf O O Hf O Hf O O Hf Hf O Hf O Hf O O O O O O Hf O O O O O Hf O Hf O O Hf Hf O O Hf O O O O O O O O O Hf O O O O Hf O O Hf Hf Hf O O Hf O Hf Hf O O O O O Hf O O O O O Nb Ta O O O Nb O Ta O O O O O Nb O O Ta O O O Ta Nb O O", "tags": "1000010001111101010001000001111010010001110111011001110010010001001010101112121211112221212222111111221111212121222121221211221211112222222211221111111111111111111111111111", "positions_angstrom": [[5.274, 4.42, 10.273], [2.27, 1.735, 8.519], [4.449, 5.534, 6.321], [8.019, 7.15, 5.329], [8.524, 3.012, 6.553], [0.684, 4.314, 10.538], [5.318, 6.712, 5.581], [0.569, 9.319, 8.769], [6.514, 10.289, 7.819], [3.094, 0.825, 9.569], [2.927, 10.431, 12.21], [5.911, 8.792, 9.974], [9.416, 6.967, 14.923], [2.275, 10.47, 15.054], [6.81, 8.898, 8.637], [8.331, 5.987, 18.79], [5.598, 1.404, 5.956], [8.344, 9.019, 9.244], [6.651, 0.181, 6.221], [6.735, 7.722, 7.527], [9.37, 0.597, 7.972], [8.864, 0.517, 18.697], [8.494, 4.187, 7.666], [1.124, 5.967, 8.444], [9.398, 8.479, 7.02], [2.342, 7.92, 7.298], [1.857, 1.486, 6.931], [9.784, 3.474, 10.306], [4.559, 10.416, 12.019], [3.402, 4.301, 12.173], [8.292, 1.424, 11.98], [7.057, 4.287, 8.366], [5.16, 2.422, 12.098], [2.818, 5.676, 6.227], [5.484, 4.293, 8.711], [2.743, 6.712, 13.394], [4.62, 2.615, 6.454], [8.17, 0.663, 5.784], [8.886, 5.684, 7.25], [5.993, 8.119, 11.48], [0.73, 10.345, 15.382], [7.129, 6.926, 11.202], [1.88, 10.378, 6.699], [2.323, 0.822, 10.99], [4.333, 6.225, 15.242], [0.991, 5.864, 10.058], [4.791, 5.529, 7.917], [2.989, 7.403, 11.96], [2.413, 8.91, 12.025], [1.972, 9.331, 7.933], [1.638, 6.504, 6.978], [9.506, 2.018, 10.97], [5.866, 9.409, 15.661], [4.936, 4.004, 11.767], [9.27, 1.555, 6.649], [6.573, 7.714, 5.907], [10.147, 6.712, 10.554], [0.367, 1.914, 6.372], [4.869, 4.063, 5.722], [7.005, 0.97, 11.017], [4.868, 2.918, 8.055], [9.285, 6.987, 6.367], [3.149, 9.836, 8.925], [5.842, 4.633, 12.944], [9.59, 3.572, 8.694], [6.321, 9.27, 5.434], [5.416, 1.056, 11.235], [9.541, 9.507, 8.276], [4.629, 1.244, 9.839], [3.066, 2.214, 6.134], [2.243, 6.563, 10.774], [0.346, 6.641, 5.976], [5.009, 4.384, 20.445], [8.275, 4.528, 20.371], [10.159, 8.684, 20.342], [2.992, 0.961, 22.929], [1.021, 6.404, 18.942], [8.242, 10.053, 22.45], [4.747, 9.916, 20.273], [6.491, 7.648, 24.463], [7.823, 4.644, 17.08], [8.978, 5.953, 16.08], [9.908, 5.997, 20.809], [4.263, 9.578, 16.839], [9.992, 6.209, 22.94], [2.988, 4.835, 24.414], [8.245, 3.544, 24.036], [4.574, 7.366, 11.652], [4.743, 8.796, 24.034], [3.494, 3.241, 17.322], [1.243, 7.325, 22.648], [4.74, 2.079, 22.643], [4.742, 7.327, 22.645], [2.99, 10.085, 24.397], [10.327, 8.599, 17.612], [8.096, 9.979, 20.3], [8.067, 8.454, 18.861], [1.296, 0.684, 18.76], [10.053, 0.788, 20.796], [2.911, 5.715, 20.715], [9.99, 7.647, 24.463], [2.992, 6.208, 22.94], [3.013, 0.616, 20.857], [3.074, 7.032, 18.904], [6.31, 6.172, 17.018], [9.975, 3.429, 20.664], [6.491, 6.211, 22.937], [1.063, 4.819, 20.352], [9.996, 2.394, 24.457], [6.66, 3.421, 20.573], [8.242, 8.799, 24.035], [8.452, 8.256, 14.753], [8.247, 4.803, 22.457], [1.246, 2.079, 22.638], [1.237, 10.05, 22.45], [6.558, 5.977, 20.762], [6.494, 10.091, 24.406], [6.466, 0.607, 20.715], [4.747, 10.052, 22.451], [9.997, 4.837, 24.414], [1.342, 10.009, 20.389], [2.992, 2.391, 24.463], [6.346, 8.637, 20.557], [4.888, 8.392, 18.526], [4.738, 4.801, 22.458], [4.741, 3.544, 24.038], [4.753, 5.76, 18.934], [6.492, 4.838, 24.408], [2.369, 7.126, 15.585], [6.484, 7.187, 19.083], [9.901, 10.546, 16.814], [2.842, 8.648, 20.164], [8.24, 7.328, 22.646], [9.994, 0.96, 22.93], [6.492, 2.397, 24.459], [1.242, 8.794, 24.034], [6.492, 0.962, 22.931], [2.994, 7.645, 24.466], [9.991, 10.089, 24.405], [8.243, 2.078, 22.643], [8.306, 0.183, 15.766], [1.357, 3.195, 19.12], [1.245, 3.543, 24.036], [1.242, 4.799, 22.455], [9.238, 6.204, 13.41], [8.541, 0.216, 12.989], [2.976, 5.82, 17.227], [3.094, 0.678, 16.278], [8.729, 6.16, 11.649], [10.085, 2.104, 19.065], [2.683, 8.285, 17.293], [2.052, 4.78, 14.922], [8.718, 3.472, 18.559], [2.996, 2.016, 18.502], [7.613, 3.53, 15.426], [6.485, 2.963, 14.112], [10.306, 1.968, 17.193], [7.848, 2.758, 12.799], [2.503, 0.635, 13.586], [0.483, 7.29, 15.096], [4.308, 0.431, 18.5], [3.54, 4.895, 14.024], [6.04, 3.818, 17.671], [3.084, 9.02, 15.007], [9.819, 7.465, 18.951], [4.799, 3.772, 15.137], [6.527, 8.888, 12.768], [3.843, 2.897, 19.893], [4.736, 4.966, 16.87], [7.298, 9.815, 14.432], [6.263, 1.154, 14.274], [8.626, 4.458, 10.968]]}, "run_times": ["melt and quench of 2 cells with the learned potential PET-MAD, 64 runs (172 atoms): 2,566 to 5,999 s each on 4 vCPUs (AMD EPYC, Intel Xeon).", "r²SCAN relaxation, 128 runs (172 atoms): 135 to 1,030 s each on 16 vCPUs (AMD EPYC, Intel Xeon).", "HSE06 single point, 4 runs (172 atoms): 442 to 1,088 s each on 16 vCPUs (AMD EPYC, Intel Xeon)."]}